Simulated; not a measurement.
{"formula": "Na3Co2MnO6", "space_group": "C2/m", "property": "effective masses", "method": {"name": "r²SCAN+U without spin–orbit coupling or phonons, as the bare bands' conductivity masses, averaged over each edge's carriers at 300 K", "program": "The DFT code and BoltzTraP2 26.3.1"}, "notes": ["A carrier's mass is the harmonic mean over directions.", "The distance to the next band is the least at one k-point, among the states within 0.1 eV of the edge.", "The masses are averaged over magnetic domains.", "The moments are held in their order, which a real crystal may have lost at 300 K. Another order, even of nearly the same energy, can halve or double a heavy mass.", "These masses can depend strongly on the U, and with the same U two codes differed by a quarter in one of our tests. Real carriers in such a crystal may hop as small polarons, which are left out.", "The remaining notes are on the crystal's structure and ground state.", "In our tests on oxides, the gap in r²SCAN with a U missed measured ones by 0.5 eV on average, and was about as often too wide as too narrow.", "r²SCAN+U can choose the wrong magnetic order, or give one to a crystal that really has none."], "caution": "Some of these results are doubtful; see the notes after them.", "structure": {"cell": {"a": 5.166, "b": 8.661, "c": 5.554, "beta": 109.23}, "sites": [["Na", "2a", 0, 0, 0], ["Na", "4g", 0, 0.3328, 0], ["Co", "4h", 0, 0.165, 0.5], ["Mn", "2d", 0, 0.5, 0.5], ["O", "4i", 0.211, 0, 0.7047], ["O", "8j", 0.2344, 0.3322, 0.6905]], "relaxed_in": "r²SCAN+U (U = 2.3 eV on Co and 1.7 eV on Mn)", "starting_structure": "a calculated one from the Open Quantum Materials Database"}, "values": {"electron_mass_mₑ": 4.1, "electron_masses_by_direction_mₑ": {"at 3° from a": 2.7, "along b": 3.5, "at 3° from the normal to the ab plane": 16}, "electron_density_of_states_mass_mₑ": 6.1, "effective_density_of_conduction_states_at_300_K_per_cm3": 3.8e+20, "distance_to_the_next_conduction_band_of_its_spin_eV": 0.29, "hole_mass_mₑ": 16, "hole_masses_by_direction_mₑ": {"at 7° from a": 9.9, "along b": 17, "at 7° from the normal to the ab plane": 40}, "hole_density_of_states_mass_mₑ": 16, "effective_density_of_valence_states_at_300_K_per_cm3": 1.6e+21, "distance_to_the_next_valence_band_of_its_spin_eV": 1.09}, "ground_state": {"method": "r²SCAN+U", "program": "dft", "energy_above_hull_meV_per_atom": 39, "magnetic_order": "antiferromagnetic", "kind_of_order_is_decided_in_this_method": false}, "notes_on_the_results": {"notes": ["The gap of these bands, 1.21 eV, is well under HSE06's, 2.80, but HSE06 can overstate the gaps of such compounds, so either may be the nearer.", "The magnetic cell is twice as large as the crystal's primitive cell. That folds the bands, so the next band can be the same one, brought from another wavevector."], "on_the_method": {"known_error": "We have no test on magnets or on bands as narrow as its electrons' and holes', whose masses depend strongly on the functional and the U, and whose real carriers often hop as small polarons."}}, "run_times": {"this_property": ["r²SCAN+U single point with band energies, 5 runs (24 atoms, 224 k-points, spin-polarised): from 74 s (bands at 2 k-points) to 2.6 min (bands at 290 k-points) on 16 vCPUs, summing to 9.4 min.", "BoltzTraP2, band interpolation and Boltzmann transport (24 atoms, 6 bands, 364 irreducible k-points): 5 s on 4 vCPUs (AMD EPYC).", "Together these used 2.5 vCPU-hours."]}}